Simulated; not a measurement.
{"material": "amorphous Si₄O₅N₂", "defect": "C in place of O", "method": "These results are calculated by density functional theory, in the hybrid HSE06 unless a key names another functional. The film is modelled by 6 periodic cells, with no surface, which were chosen from 32 for a low energy, a wide gap and few dangling bonds. First learned NEP potentials quenched them from the melt at about 4 K/ps and a chosen density, with springs against gas molecules, and the learned PET-MAD-S 1.6 annealed those. r²SCAN then aged each by keeping whichever of over 100 local disturbances lowered it, and r²SCAN+rVV10 relaxed it to zero stress. Plain r²SCAN then relaxed its atoms once more. Each site is a random O atom of a cell. The film only relaxes about the defect, and isn't melted or annealed with it, so an impurity that was there during growth may be bonded otherwise. Our plane-wave PAW DFT code relaxed each charge at fixed volume and spin, first in r²SCAN (500 eV) from distorted starts and from the neighbouring charges' structures, and then in HSE06 (450 eV) from the best of those, at the k-point (¼, ¼, ¼), with Γ too for the band edges. Spin–orbit coupling and zero-point motion are left out. Charged cells have Kumagai and Oba's correction, and vertical levels that of Gake et al., both in our own code, with the film's dielectric constants from perturbation theory in r²SCAN, at Γ in one to three of its cells.", "known_error": "In our tests, mostly on vacancies, H and main-group guests in oxides and nitrides, a site's thermodynamic level in HSE06 moved by 0.05 eV in VASP at the same structures (root mean square), by 0.2 in a cell four times as large, and by 0.2 with 60% more starts, which moved a mean of six sites by 0.1. Most hardly moved, and a few by 1 eV or more. Those starts moved HSE06's vertical levels by 0.4 eV, and formation energies in both HSE06 and r²SCAN by 0.2, apart from two sites in Si₃N₄. Where we compared them, HSE06's gaps of such cells lay from about 1.5 eV under measured ones (SiO₂ and AlN) to about 1 over (Nb₂O₅), so whether a level near an edge is in a real film's gap isn't settled.", "check_against_measurements": "We found no measured level of an identified defect in an amorphous nitride. In HSE06, eleven vertical levels in amorphous oxides were 0.9 eV from measured absorption, photoemission and detrapping energies (root mean square), which misses our bar of 0.6, though an absorption also has the attraction that these leave out. The error in a change was 1.2 eV, against 2.1 for predicting none. HSE06's thermodynamic levels in two silicate glasses failed against redox potentials in melts: under 80% of pairs were in order, and changes were worse than predicting none. A melt compensates each charge and these cells don't, and the errors follow the defect's charge, by about 1 eV for each unit.", "warnings": ["Some of these results are doubtful; see the notes after them."], "definitions": "A level is the Fermi level at which two relaxed charges are equal in energy, whatever barrier lies between them. A vertical level keeps the atoms of its first charge, and has no attraction between electron and hole. Each method's edges are its own highest filled and lowest empty levels of the same cell with nothing added. They can be tail states, and they and the film's own traps can lie on the miscoordinated atoms that a fast quench leaves. U is the level at which a charge gains an electron less that at which it loses one. It is given only at sites where every carrier is on or beside the defect, so its mean needn't be the difference of the mean levels. A carrier counts as spread if under about half of it lies in a sphere of 15 atoms' volume. So small a cell can't hold a shallow, hydrogen-like state. A state with no unpaired electron is spin-restricted. Each method has its own state of each charge, which is the lowest that it found, except that one with a spread carrier has to be 0.7 eV lower to count, and one with a carrier trapped elsewhere 0.5 eV. Charges that weren't tried can be lower, as the film itself can trap further carriers. A bond is any contact within 0.45 Å of the covalent radii's sum that no third atom bridges at over 80°. Formation energies have the Fermi level at the method's own valence edge, and exchange atoms with graphite and O₂ molecules. They leave out what the glass itself gained, where undoing the defect shows a gain. An atom's spin or share is that in its Voronoi cell.", "charges_tried": ["+2", "+1", "0", "−1", "−2"], "site": "2 of 6", "place_angstrom": [11.15, 0.43, 7.83], "bonds_of_the_O_that_was_there_in_r2scan": "Si at 1.64, Si at 1.65 Å", "the_host_cells_atoms_by_number_of_bonds_in_r2scan": {"N": {"3": 20}, "O": {"2": 50}, "Si": {"4": 40}}, "structure_before_relaxing_made_from_the_r2scan_host": {"lattice_angstrom": [[11.634, -0.256, 0.171], [-0.246, 10.845, -0.217], [0.17, -0.221, 11.274]], "positions_angstrom": {"N1": [8.32, 10.47, 7.7], "N2": [6.98, 2.44, 10.48], "N3": [9.08, 9.71, 2.35], "N4": [3.96, 1.21, 9.97], "N5": [8.33, 8.08, 0.65], "N6": [2.62, 1.89, 1.25], "N7": [1.81, 10.09, 5.14], "N8": [1.41, 1.36, 3.61], "N9": [5.89, -0.08, 9.21], "N10": [10.74, 10.32, 4.77], "N11": [5.42, 3.19, 5.36], "N12": [10.48, 3.26, 8.0], "N13": [1.07, 9.55, 2.85], "N14": [8.21, -0.28, 4.99], "N15": [11.22, 9.08, 0.45], "N16": [10.86, 7.43, 2.22], "N17": [5.6, 4.95, 9.58], "N18": [10.18, 1.37, 3.58], "N19": [5.34, 3.08, 8.09], "N20": [-0.11, 7.8, 4.72], "O21": [5.24, 10.31, 4.9], "O22": [4.52, 2.61, 2.85], "O23": [7.87, 3.74, 8.15], "O24": [1.38, 0.36, 10.49], "O25": [5.9, 7.86, 4.61], "O26": [11.75, 2.07, 5.91], "O27": [9.12, 4.36, 5.88], "O28": [1.71, 5.86, 5.17], "O29": [5.25, 1.02, 0.85], "O30": [6.88, 5.55, 5.53], "O31": [10.81, 0.75, 0.96], "O32": [8.95, 2.41, 1.3], "O33": [11.31, 6.09, 7.1], "O34": [4.63, 5.37, 6.89], "O35": [10.32, 8.5, 7.99], "O36": [0.43, 4.8, 9.52], "O37": [9.09, 1.88, 6.39], "O38": [10.16, 10.27, 9.82], "O39": [7.41, 8.49, 9.22], "O40": [11.44, 5.17, 3.67], "O41": [3.54, 6.33, 0.11], "O42": [1.93, 2.99, 10.53], "O43": [6.6, 1.35, 3.65], "O44": [4.68, 5.6, 4.21], "O45": [3.8, 8.44, 5.98], "O46": [1.3, 2.67, 8.06], "O47": [5.39, 4.92, 1.01], "O48": [9.62, 3.59, 10.44], "O49": [6.78, 3.88, 3.09], "O50": [9.83, 5.87, 9.06], "O51": [6.67, 6.44, 2.63], "O52": [2.02, 3.88, 3.31], "O53": [6.73, 1.18, 6.71], "O54": [2.93, 9.96, 7.92], "O55": [6.09, 7.11, 11.06], "O56": [4.26, 7.54, 2.4], "O57": [2.06, 6.27, 2.49], "O58": [3.76, 0.11, 2.95], "O59": [8.78, 6.82, 6.79], "O60": [7.9, 4.72, 0.89], "O61": [6.95, 9.66, 11.48], "O62": [6.14, 9.01, 7.02], "O63": [4.24, 1.04, 7.07], "O64": [9.13, 6.36, 4.19], "O65": [6.45, 9.67, 2.68], "O66": [0.09, 3.08, 1.82], "O67": [2.95, 4.62, 8.71], "O68": [2.01, 8.18, 0.84], "O69": [1.51, 8.06, 6.86], "Si70": [2.51, 9.27, 6.49], "Si71": [5.29, 8.89, 5.67], "Si72": [1.54, 2.6, 2.43], "Si73": [11.56, 1.11, 4.63], "Si74": [6.72, -0.16, 4.16], "Si75": [0.34, 9.4, 4.43], "Si76": [10.49, 4.37, 9.31], "Si77": [3.0, 7.06, 1.46], "Si78": [7.26, 8.17, 10.78], "Si79": [9.61, -0.23, 3.99], "Si80": [10.37, 1.9, 1.97], "Si81": [0.77, 6.97, 5.93], "Si82": [4.51, 4.57, 8.3], "Si83": [0.61, 8.67, 1.5], "Si84": [8.27, 3.31, 0.14], "Si85": [5.83, 2.75, 3.75], "Si86": [5.39, 4.93, 5.53], "Si87": [6.72, 4.99, 1.93], "Si88": [8.46, 5.8, 5.57], "Si89": [2.5, 1.51, 10.84], "Si90": [2.34, -0.09, 3.72], "Si91": [1.65, 3.8, 9.18], "Si92": [5.25, 5.72, 11.05], "Si93": [8.2, 0.55, 6.51], "Si94": [1.43, 5.33, 3.64], "Si95": [11.58, -0.48, 11.16], "Si96": [4.25, 0.28, 8.54], "Si97": [6.59, 3.53, 9.15], "Si98": [11.54, 2.0, 7.51], "Si99": [5.68, 1.1, 10.53], "Si100": [7.59, 9.44, 1.58], "Si101": [9.94, 10.1, 8.23], "Si102": [10.06, 6.89, 7.78], "Si103": [6.86, 9.72, 8.29], "Si104": [9.06, 3.33, 7.1], "Si105": [5.33, 6.9, 3.45], "Si106": [5.42, 2.12, 6.72], "Si107": [4.08, 1.36, 1.93], "Si108": [10.67, 6.61, 3.7], "Si109": [9.84, 8.48, 1.32], "C110": [11.15, 0.43, 7.83]}}, "gap_in_hse06_ev": 5.33, "gap_in_r2scan_ev": 4.35, "levels": [{"charges": "+2/+1", "above_valence_edge_in_hse06_ev": 0.37, "below_conduction_edge_in_hse06_ev": 4.96, "above_valence_edge_in_r2scan_ev": -0.33}, {"charges": "+1/0", "above_valence_edge_in_hse06_ev": 1.71, "below_conduction_edge_in_hse06_ev": 3.61, "above_valence_edge_in_r2scan_ev": 1.03}, {"charges": "0/−1", "above_valence_edge_in_hse06_ev": 3.35, "below_conduction_edge_in_hse06_ev": 1.97, "above_valence_edge_in_r2scan_ev": 2.53}, {"charges": "−1/−2", "above_valence_edge_in_hse06_ev": 4.23, "below_conduction_edge_in_hse06_ev": 1.09, "above_valence_edge_in_r2scan_ev": 3.72}], "vertical_levels": [{"from_charge": "+2", "to_charge": "+1", "above_valence_edge_in_hse06_ev": 2.11, "below_conduction_edge_in_hse06_ev": 3.21}, {"from_charge": "+1", "to_charge": "+2", "above_valence_edge_in_hse06_ev": -1.41, "below_conduction_edge_in_hse06_ev": 6.74, "notes_on_hse06": ["Here it lies within the valence band."]}, {"from_charge": "+1", "to_charge": "0", "above_valence_edge_in_hse06_ev": 3.0, "below_conduction_edge_in_hse06_ev": 2.32}, {"from_charge": "0", "to_charge": "+1", "above_valence_edge_in_hse06_ev": -0.47, "below_conduction_edge_in_hse06_ev": 5.8, "notes_on_hse06": ["Here it lies within the valence band."]}, {"from_charge": "−1", "to_charge": "0", "above_valence_edge_in_hse06_ev": 2.14, "below_conduction_edge_in_hse06_ev": 3.18}, {"from_charge": "−1", "to_charge": "−2", "above_valence_edge_in_hse06_ev": 6.05, "below_conduction_edge_in_hse06_ev": -0.72, "notes_on_hse06": ["Here it lies within the conduction band."]}, {"from_charge": "−2", "to_charge": "−1", "above_valence_edge_in_hse06_ev": 3.19, "below_conduction_edge_in_hse06_ev": 2.13}], "u_by_charge_in_hse06_ev": {"+1": 1.34, "0": 1.64, "−1": 0.88}, "states_in_hse06": [{"charge": "+2", "unpaired_electrons": 0, "carriers": "on or beside the defect", "lowest_of_the_charges_tried_at_fermi_levels": "below 0.37 eV", "formation_energy_in_r2scan_ev": 6.82, "correction_included_in_hse06_ev": 1.29, "bonds_of_the_added_C": "N at 1.31, Si at 1.96, Si at 2.04 Å", "new_bonds_between_anions": ["N10–C110 at 1.31 Å"], "other_minima": [{"uncorrected_energy_over_this_in_hse06_ev": 1.22, "unpaired_electrons": 2, "carriers": "some trapped elsewhere in the film"}], "unpaired_electrons_tried_in_either_method": [0, 2], "starts": {"HSE06": 2, "r²SCAN": 11}, "largest_force_ev_per_angstrom": 0.023, "relaxed_positions_of_atoms_that_moved_over_0.15_angstrom": {"N3": [8.99, 9.9, 2.17], "N7": [2.0, 10.04, 5.09], "N8": [1.61, 1.54, 3.7], "N10": [11.22, 10.77, 5.52], "N13": [0.79, 9.85, 2.94], "N16": [10.79, 7.6, 2.26], "N18": [10.43, 1.28, 3.53], "N20": [-0.18, 7.94, 4.78], "O24": [1.57, 0.27, 10.51], "O26": [11.74, 2.58, 5.72], "O31": [10.86, 0.87, 0.72], "O38": [10.52, 10.46, 9.48], "O41": [3.49, 6.48, 0.14], "O52": [2.07, 4.05, 3.24], "O57": [2.0, 6.45, 2.49], "O68": [2.02, 8.44, 1.03], "Si72": [1.7, 2.71, 2.42], "Si73": [11.76, 1.38, 4.65], "Si75": [0.44, 9.47, 4.57], "Si77": [2.99, 7.22, 1.5], "Si79": [9.38, 0.01, 3.72], "Si80": [10.5, 1.92, 1.85], "Si83": [0.54, 8.84, 1.56], "Si95": [11.7, -0.44, 11.03], "Si98": [11.55, 2.22, 7.3], "Si101": [10.0, 9.96, 8.05], "C110": [11.18, 0.25, 6.97]}}, {"charge": "+1", "unpaired_electrons": 1, "carriers": "on or beside the defect", "lowest_of_the_charges_tried_at_fermi_levels": "above 0.37 eV and below 1.71 eV", "formation_energy_in_r2scan_ev": 6.49, "correction_included_in_hse06_ev": 0.34, "bonds_of_the_added_C": "N at 1.52, Si at 1.90, Si at 2.01 Å", "new_bonds_between_anions": ["N10–C110 at 1.52 Å"], "atoms_with_most_spin": [{"atom": "C110", "spin": 0.79}], "unpaired_electrons_tried_in_either_method": [1, 3], "starts": {"HSE06": 2, "r²SCAN": 17}, "largest_force_ev_per_angstrom": 0.015, "relaxed_positions_of_atoms_that_moved_over_0.15_angstrom": {"N8": [1.53, 1.51, 3.64], "N10": [10.87, 10.64, 5.17], "N13": [0.85, 9.78, 2.9], "N18": [10.31, 1.29, 3.47], "O24": [1.53, 0.28, 10.57], "O26": [11.71, 2.47, 5.69], "O31": [10.69, 0.79, 0.68], "O35": [10.23, 8.32, 8.05], "O38": [10.56, 10.43, 9.4], "O46": [1.25, 2.58, 7.92], "O52": [2.02, 4.01, 3.2], "O57": [2.02, 6.41, 2.46], "O68": [2.07, 8.41, 0.98], "Si73": [11.65, 1.35, 4.54], "Si91": [1.62, 3.7, 9.06], "Si95": [11.64, -0.46, 11.01], "Si98": [11.52, 2.05, 7.25], "Si101": [9.97, 9.93, 7.98], "Si102": [10.01, 6.75, 7.77], "C110": [11.08, 0.13, 6.87]}}, {"charge": "0", "unpaired_electrons": 0, "carriers": "on or beside the defect", "lowest_of_the_charges_tried_at_fermi_levels": "above 1.71 eV and below 3.35 eV", "formation_energy_in_r2scan_ev": 7.52, "bonds_of_the_added_C": "N at 1.58, Si at 1.89, Si at 1.96, Si at 2.14 Å", "new_bonds_between_anions": ["N10–C110 at 1.58 Å"], "other_minima": [{"uncorrected_energy_over_this_in_hse06_ev": 0.11, "unpaired_electrons": 2}], "unpaired_electrons_tried_in_either_method": [0, 2], "starts": {"HSE06": 2, "r²SCAN": 17}, "largest_force_ev_per_angstrom": 0.03, "relaxed_positions_of_atoms_that_moved_over_0.15_angstrom": {"N1": [8.31, 10.45, 7.86], "N6": [2.73, 2.07, 1.23], "N8": [1.52, 1.52, 3.6], "N10": [10.82, 10.63, 5.07], "N11": [5.59, 3.11, 5.4], "N12": [10.33, 3.12, 7.93], "N13": [0.87, 9.79, 2.88], "N14": [8.35, -0.29, 5.06], "N18": [10.32, 1.31, 3.41], "N20": [-0.17, 7.97, 4.75], "O22": [4.57, 2.53, 2.97], "O23": [7.85, 3.91, 8.16], "O24": [1.62, 0.23, 10.67], "O26": [11.68, 2.46, 5.66], "O27": [9.22, 4.55, 5.91], "O28": [1.7, 6.03, 5.14], "O31": [10.73, 0.81, 0.65], "O35": [10.26, 8.35, 8.12], "O36": [0.4, 4.66, 9.31], "O37": [8.75, 2.14, 6.14], "O38": [10.7, 10.47, 9.36], "O42": [1.78, 2.84, 10.38], "O46": [1.11, 2.44, 7.89], "O50": [9.8, 5.74, 8.99], "O52": [1.99, 4.03, 3.25], "O53": [6.85, 0.98, 6.81], "O57": [1.98, 6.42, 2.48], "O61": [6.88, 9.59, 11.62], "O64": [9.11, 6.51, 4.17], "O65": [6.54, 9.57, 2.84], "O67": [2.89, 4.34, 8.52], "O68": [2.08, 8.39, 0.97], "O69": [1.44, 8.2, 6.85], "Si72": [1.62, 2.72, 2.37], "Si73": [11.63, 1.35, 4.51], "Si74": [6.84, -0.21, 4.27], "Si75": [0.36, 9.55, 4.51], "Si76": [10.45, 4.24, 9.23], "Si80": [10.42, 1.88, 1.79], "Si82": [4.47, 4.42, 8.26], "Si91": [1.55, 3.58, 8.98], "Si93": [8.53, 0.56, 6.6], "Si95": [11.7, -0.46, 11.0], "Si98": [11.37, 1.97, 7.2], "Si101": [9.96, 9.96, 7.99], "Si104": [8.95, 3.44, 7.03], "Si106": [5.61, 1.99, 6.75], "C110": [10.63, 0.22, 6.74]}}, {"charge": "−1", "unpaired_electrons": 1, "carriers": "on or beside the defect", "lowest_of_the_charges_tried_at_fermi_levels": "above 3.35 eV and below 4.23 eV", "formation_energy_in_r2scan_ev": 10.05, "correction_included_in_hse06_ev": 0.37, "bonds_of_the_added_C": "Si at 1.76, Si at 1.77 Å", "atoms_with_most_spin": [{"atom": "C110", "spin": 0.78}], "other_minima": [{"uncorrected_energy_over_this_in_hse06_ev": 1.08, "unpaired_electrons": 1, "carriers": "some trapped elsewhere in the film"}], "unpaired_electrons_tried_in_either_method": [1], "starts": {"HSE06": 3, "r²SCAN": 23}, "largest_force_ev_per_angstrom": 0.041, "relaxed_positions_of_atoms_that_moved_over_0.15_angstrom": {"O26": [11.73, 2.23, 5.79], "O35": [10.22, 8.41, 8.1], "O42": [1.84, 2.92, 10.39], "O46": [1.44, 2.96, 7.83], "O67": [3.04, 4.71, 8.85], "Si98": [11.68, 2.03, 7.43], "C110": [11.49, 0.3, 7.75]}}, {"charge": "−2", "unpaired_electrons": 0, "lowest_of_the_charges_tried_at_fermi_levels": "above 4.23 eV", "formation_energy_in_r2scan_ev": 13.78, "correction_included_in_hse06_ev": 1.35, "bonds_of_the_added_C": "Si at 1.74, Si at 1.75, Si at 1.90 Å", "unpaired_electrons_tried_in_either_method": [0], "starts": {"HSE06": 1, "r²SCAN": 8}, "largest_force_ev_per_angstrom": 0.011, "relaxed_positions_of_atoms_that_moved_over_0.15_angstrom": {"N1": [8.15, 10.22, 7.84], "N6": [2.71, 2.04, 1.22], "N10": [10.87, 10.36, 4.55], "N11": [5.6, 3.11, 5.42], "N12": [10.44, 3.42, 7.82], "N14": [8.41, -0.27, 5.1], "O21": [5.37, 10.25, 5.01], "O23": [7.87, 3.94, 8.13], "O24": [1.55, 0.25, 10.57], "O26": [11.79, 2.28, 5.72], "O27": [9.17, 4.6, 5.82], "O31": [11.0, 0.76, 0.98], "O32": [9.04, 2.35, 1.19], "O35": [10.29, 8.46, 8.21], "O37": [8.75, 2.18, 6.15], "O38": [10.3, 10.39, 9.8], "O39": [7.15, 8.33, 9.35], "O41": [3.5, 6.14, 0.2], "O42": [1.78, 2.89, 10.45], "O46": [1.14, 2.57, 7.97], "O47": [5.4, 4.74, 1.04], "O49": [6.89, 3.78, 3.1], "O53": [6.9, 1.01, 6.88], "O55": [6.06, 6.93, 11.24], "O61": [6.77, 9.51, 11.65], "O62": [5.93, 8.79, 7.15], "O64": [9.08, 6.57, 4.19], "O65": [6.57, 9.59, 2.88], "O67": [2.93, 4.41, 8.65], "Si74": [6.9, -0.21, 4.35], "Si78": [7.15, 8.07, 10.91], "Si85": [5.97, 2.67, 3.81], "Si88": [8.43, 5.98, 5.57], "Si91": [1.55, 3.67, 9.07], "Si92": [5.21, 5.56, 11.11], "Si93": [8.67, 0.57, 6.73], "Si98": [11.37, 2.02, 7.31], "Si103": [6.72, 9.58, 8.35], "Si104": [9.0, 3.5, 6.98], "Si106": [5.65, 1.98, 6.77], "C110": [10.47, 0.53, 7.35]}}], "notes_on_the_results": {"warnings": ["HSE06 often shares a hole between two O in silica, as at five of our six sites of Al there, where spin resonance finds it on one."]}}